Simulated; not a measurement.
{"formula": "LaOS", "space_group": "Cmce", "property": "surface energy and band edges", "of": {"face": "(1 0 0)", "termination": "half a plane of S, with La at 2.14 Å beneath it as cut"}, "method": {"name": "r²SCAN on a slab, with HSE06 for the band edges that are marked so", "program": "dft", "known_error": "In our tests on ten faces, ionisation energies were on average 0.4 eV off in HSE06 and 0.8 in r²SCAN, and up to 1.1 and 1.7 too low (MgO), and seven faces' affinities 0.3 and 0.4 eV off on average, and up to 0.9 and 1.2; the surface energy is untested."}, "notes": ["The cut leaves half of one plane on each side, and a face that ends in a whole plane can have very different values.", "The cut breaks 22.6 La–S (3.18 Å) bonds per nm², for the two new faces together.", "The slab is bare and stoichiometric. A learned potential (PET-OMat) chose its cut and starting positions, from which r²SCAN relaxed it, with its middle held. A reconstruction may have been missed.", "The remaining notes are on the crystal's structure and ground state.", "The gap in r²SCAN is typically 20 to 30% too narrow, by our tests."], "caution": "Some of these results are doubtful; see the notes after them.", "structure": {"cell": {"a": 13.27, "b": 5.95, "c": 5.945}, "sites": [["La", "8d", 0.1612, 0, 0], ["O", "8e", 0.25, 0.2442, 0.25], ["S", "8f", 0, 0.1247, 0.625]], "relaxed_in": "r²SCAN", "starting_structure": "a calculated one from the Materials Project", "slab": {"atoms": 36, "thickness_A": 19.9, "surface_cell": {"a": 5.95, "b": 5.95, "gamma": 90.0}}}, "values": {"surface_energy_J_per_m2": 0.67, "ionisation_energy_eV": 5.55, "electron_affinity_eV": 3.72, "ionisation_energy_hse06_eV": 5.91, "electron_affinity_hse06_eV": 3.41, "gap_at_face_eV": 1.83, "tensile_surface_stress_averaged_over_directions_N_per_m": 0.7, "outer_atoms_move_out_from_slab_middle_A": {"S": {"least": -0.83, "greatest": 0.02}}}, "ground_state": {"method": "r²SCAN", "program": "dft", "energy_above_hull_meV_per_atom": 0, "magnetic_order": "none"}, "notes_on_the_results": {"notes": ["Relaxing moves S atoms by up to 1.5 Å, so the values are of a face that has rearranged, and may no longer end as it was cut.", "The remaining notes are on the crystal's structure and ground state.", "The crystal's relaxation began in space group Pbcm with 24 atoms in the primitive cell, and ended within 0.03 Å of the higher symmetry of space group Cmce."]}, "run_times": {"this_property": ["The learned potential PET-OMat, first guess at the structure, which DFT may not use (12 atoms): 9 s on 4 vCPUs (Intel Xeon).", "The learned potential PET-OMat, screening and relaxations of candidate slabs, 3 runs (at most 128 atoms): from 44 s (1 face) to 7.2 min (14 faces) on 16 vCPUs (AMD EPYC), summing to 9.3 min.", "r²SCAN relaxation in a fixed cell, 6 runs (cell with vacuum): from 18 s (36 atoms, 9 k-points, 6 steps) to 46 s (48 atoms, 4 k-points, 10 steps) on 16 vCPUs (AMD EPYC), summing to 2.7 min.", "r²SCAN single point, 7 runs: from 12 s (12 atoms, 4×4×4 k-mesh) to 45 s (24 atoms, 16 k-points, cell with vacuum) on 4 vCPUs (AMD EPYC), summing to 2.8 min.", "r²SCAN single point, 5 runs (cell with vacuum): from 14 s (48 atoms, 4 k-points) to 33 s (72 atoms, 9 k-points) on 16 vCPUs (AMD EPYC), summing to 1.7 min.", "r²SCAN single point with band energies, 3 runs (cell with vacuum): from 46 s (36 atoms, 12 k-points, bands at 22 k-points) to 77 s (72 atoms, 9 k-points, bands at 17 k-points) on 16 vCPUs (AMD EPYC), summing to 3.2 min.", "r²SCAN single point with band energies (12 atoms, 36 k-points, bands at 1 k-point): 9 s on 4 vCPUs (AMD EPYC).", "HSE06 single point with band energies (12 atoms, 36 k-points, bands at 2 k-points): 16 s on 16 vCPUs (AMD EPYC).", "HSE06 single point, 3 runs (cell with vacuum): from 37 s (24 atoms, 9 k-points) to 75 s (48 atoms, 4 k-points) on 16 vCPUs (AMD EPYC), summing to 2.5 min.", "Together these used 5.4 vCPU-hours.", "These runs were for 3 cuts of its faces together."]}}